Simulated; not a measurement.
{"material": "amorphous SiO₂/largely crystalline HfO₂ with an oxide layer of In", "family": "dipole layers between amorphous silica and largely crystalline hafnia", "design": {"dopant": "In", "codopant": null, "share": 50}, "added_cations_1e14_per_cm2": {"In": 7.26}, "method": "Learned potentials made this structure. NEP89 quenched the two films, and PET-MAD relaxed them, and then, with every mass set to 25 u, melted the middle of the stack at 5000 K, held it at 3200 K for 4.5 ps, cooled it to 1400 K in 9 ps and then to 100 K, and relaxed it. r²SCAN at 500 eV (PAW, Γ point, dipole correction) then relaxed it for up to 12 steps, towards 0.12 eV/Å. Atoms tagged 0 stayed where the potentials put them, and those tagged 2 moved as one body. The undoped stacks' and crystalline oxides' values were calculated beforehand in the DFT code, with the same PAW files. A threshold shift is the vacuum step of a blank, which is the same stack with a layer of HfO₂, less this stack's.", "check_against_measurements": "This method missed its check: for six elements, differences between mean shifts were 0.32 V off, where 0.25 was allowed and predicting no change gives 0.44. That supports a large change's direction, and not its size. The other quantities are unchecked. No measured shift was compared for In.", "limits": "There is no silicon channel, gate metal or fixed charge, and the layer was put at the interface by hand. The potentials have no explicit long-range electrostatics. PET-MAD's energies favour large dipoles more than r²SCAN's do, so it probably exaggerates differences between layers. The slab's free faces can set its gap. The melt's height is fixed by an assumed volume for each oxide, which the added thickness mostly repeats.", "note": "This is one small glass. Its step scatters from glass to glass by 0.6 to 1.2 V, depending on the layer, so only the mean of many is a prediction. A state's shares are as the DFT code divides it among the atoms, and another division would give other shares.", "zero_of_the_shifts": "The blank only adds HfO₂ to HfO₂, which should shift nothing, yet its vacuum step lies 0.26 ± 0.05 V from that of the stack with no layer, for an unknown cause. So the zero of these shifts is unsure by about that much, and those from the blank were mostly more negative than the measured ones. This layer's mean shift is negative from the blank and positive from the stack with no layer, so the calculation doesn't show which way it moves a threshold.", "threshold_shift_of_all_cells_V": {"mean": -0.026, "standard_error": 0.066, "cells": 124, "mean_from_the_stack_with_no_layer": 0.25}, "r2SCAN": {"vacuum_step_hafnia_less_silica_eV": -0.059, "slab_gap_eV": 2.251, "highest_filled_state_shares": {"Si": 0.0, "O": 0.94, "Hf": 0.05, "In": 0.01}, "lowest_empty_state_shares": {"Si": 0.05, "O": 0.57, "Hf": 0.01, "In": 0.37}, "threshold_shift_V": -2.083, "largest_force_left_eV_per_angstrom": 0.077, "dopants": {"In": {"effective_coordination_number": 4.28, "oxygen_bond_angstrom": 2.103, "share_of_its_oxygens_on_Si": 0.6, "share_of_its_oxygens_on_Hf": 0.4}}, "Si_O_Si_bridges": 36, "oxygens_on_one_Si": 24, "O_O_bonds": 0}, "structure_from_the_learned_potentials": {"cell_angstrom": [10.5, 10.5, 29.0], "elements": "Si Si O O O Si O Si Si O O Si O O Si O O O O O O Si O O Si Si Si Si O O O Si O O O O Si O Si O O O O O Si O O O Si O O Si O Si O O Si O O O Si O Si O O O O O Si O Si O Hf O Hf O O O O O O O O O Hf Hf Hf Hf O O O O O O O Hf Hf Hf O O O O O Hf Hf O O O O Hf O Hf O O O Hf O Hf Hf O Hf O O Hf O O O O Hf Hf Hf O Hf O O O O O Hf O Hf O O O O O In O O In O O O In O O In In In O O In O In", "tags": "11010011101110000100101101000010011000100000001101111100010111110011101111111111112121212122211211222122222122221212212212121221212111212111122211111111111111111111", "positions_angstrom": [[8.913, 6.049, 11.568], [5.744, 7.562, 9.521], [6.332, 1.3, 5.201], [2.925, 8.021, 14.031], [5.314, 8.679, 8.408], [4.929, 1.329, 6.054], [1.543, 6.851, 12.124], [7.323, 3.724, 10.454], [2.095, 3.01, 12.928], [9.841, 3.925, 6.928], [5.654, 3.428, 10.506], [6.251, 6.232, 16.956], [1.072, 3.031, 11.621], [1.359, 10.039, 5.447], [8.41, 9.022, 7.395], [3.289, 8.158, 5.628], [5.456, 6.79, 6.424], [10.226, 5.594, 10.712], [3.045, 9.826, 7.64], [9.927, 9.384, 6.966], [4.502, 6.634, 10.021], [8.284, 3.799, 7.389], [3.134, 2.358, 10.164], [1.455, 3.923, 14.051], [10.483, 0.13, 6.092], [1.803, 8.2, 12.956], [7.74, 1.018, 5.975], [6.879, 6.454, 7.118], [4.402, 2.863, 6.134], [0.426, 1.409, 6.962], [0.961, 0.75, 10.43], [3.821, 6.833, 6.407], [3.861, 0.31, 5.364], [9.487, 1.307, 13.666], [3.882, 2.819, 17.878], [8.003, 7.577, 6.79], [0.567, 2.962, 7.354], [3.082, 6.84, 7.885], [1.467, 2.336, 10.202], [7.867, 2.301, 6.962], [8.279, 9.181, 8.987], [9.19, 0.723, 5.221], [6.716, 6.516, 8.738], [3.444, 5.372, 5.78], [4.472, 10.071, 8.414], [1.948, 3.514, 6.779], [5.714, 7.56, 16.15], [3.966, 10.273, 9.91], [2.856, 9.693, 6.01], [8.82, 7.62, 11.198], [7.613, 5.168, 11.191], [3.465, 5.803, 9.07], [6.452, 8.4, 10.705], [5.761, 9.534, 19.08], [8.104, 3.951, 8.981], [0.556, 2.949, 8.972], [3.469, 4.04, 6.73], [8.437, 10.15, 11.511], [7.447, 10.14, 6.757], [10.291, 6.424, 15.538], [0.962, 6.302, 16.679], [0.364, 8.888, 13.427], [1.084, 6.47, 10.603], [2.427, 6.408, 16.104], [3.98, 4.497, 8.235], [5.157, 0.792, 7.588], [2.178, 5.444, 9.959], [7.979, 2.55, 11.317], [4.42, 2.618, 11.236], [7.414, 4.981, 6.693], [8.023, 8.892, 10.593], [5.094, 1.315, 12.066], [7.738, 5.812, 19.77], [9.325, 7.724, 19.949], [7.503, 1.68, 19.546], [6.916, 9.411, 17.917], [2.366, 9.475, 12.05], [7.655, 3.965, 18.704], [8.82, 1.648, 17.76], [7.486, 6.716, 17.976], [0.593, 7.395, 17.856], [9.395, 2.574, 20.117], [2.378, 9.631, 23.791], [9.215, 5.973, 13.179], [2.376, 2.947, 22.265], [0.659, 6.577, 19.738], [5.876, 8.196, 22.271], [9.041, 9.074, 18.372], [4.126, 6.793, 21.785], [5.812, 2.759, 20.231], [9.378, 9.627, 23.796], [7.626, 9.315, 21.978], [2.376, 1.571, 23.738], [0.775, 2.434, 18.298], [9.783, 5.136, 19.498], [4.128, 0.282, 23.363], [2.398, 9.311, 18.491], [0.302, 1.022, 19.693], [2.377, 6.821, 23.741], [0.627, 9.314, 21.975], [0.63, 6.794, 21.784], [7.447, 8.465, 14.147], [0.626, 4.064, 21.973], [5.877, 2.948, 22.265], [7.628, 0.28, 23.364], [2.374, 4.38, 23.792], [7.625, 6.795, 21.785], [9.329, 3.366, 15.91], [4.126, 1.544, 21.781], [7.627, 5.531, 23.364], [0.629, 1.543, 21.78], [9.377, 2.947, 22.265], [0.369, 9.902, 18.428], [5.878, 4.376, 23.794], [5.645, 8.177, 19.982], [4.126, 5.531, 23.366], [7.628, 1.543, 21.781], [6.687, 9.439, 15.615], [0.628, 5.53, 23.363], [9.377, 6.818, 23.738], [4.305, 1.519, 19.572], [4.127, 4.065, 21.977], [5.88, 5.552, 20.2], [9.377, 8.197, 22.269], [2.317, 0.473, 19.678], [4.13, 9.317, 21.974], [9.377, 1.567, 23.734], [6.136, 1.631, 17.998], [2.378, 8.197, 22.268], [3.616, 8.044, 15.936], [0.628, 0.282, 23.361], [3.732, 7.767, 18.038], [4.264, 6.57, 19.594], [4.355, 10.15, 18.51], [5.876, 9.625, 23.799], [2.241, 8.006, 20.151], [9.378, 4.378, 23.792], [2.64, 2.9, 20.183], [9.557, 3.573, 18.004], [7.054, 0.803, 14.745], [2.292, 3.748, 18.467], [5.878, 1.565, 23.733], [7.628, 4.065, 21.975], [5.874, 6.816, 23.74], [8.865, 10.499, 19.749], [5.004, 5.574, 17.836], [5.873, 3.561, 17.45], [0.768, 4.796, 17.313], [6.671, 4.944, 16.077], [8.912, 1.251, 15.71], [8.883, 9.472, 16.23], [6.072, 0.223, 20.13], [3.608, 3.424, 12.435], [2.077, 9.524, 9.909], [4.788, 9.7, 14.876], [2.432, 5.518, 19.443], [3.851, 0.068, 13.284], [9.325, 7.926, 14.467], [0.332, 0.376, 12.479], [2.157, 1.38, 13.309], [2.42, 9.441, 16.51], [10.082, 4.566, 14.454], [1.0, 7.849, 9.759], [7.502, 1.118, 12.683]]}, "structure_after_r2SCAN": {"cell_angstrom": [10.5, 10.5, 29.0], "elements": "Si Si O O O Si O Si Si O O Si O O Si O O O O O O Si O O Si Si Si Si O O O Si O O O O Si O Si O O O O O Si O O O Si O O Si O Si O O Si O O O Si O Si O O O O O Si O Si O Hf O Hf O O O O O O O O O Hf Hf Hf Hf O O O O O O O Hf Hf Hf O O O O O Hf Hf O O O O Hf O Hf O O O Hf O Hf Hf O Hf O O Hf O O O O Hf Hf Hf O Hf O O O O O Hf O Hf O O O O O In O O In O O O In O O In In In O O In O In", "tags": "11010011101110000100101101000010011000100000001101111100010111110011101111111111112121212122211211222122222122221212212212121221212111212111122211111111111111111111", "positions_angstrom": [[8.869, 6.178, 11.46], [5.737, 7.553, 9.524], [6.332, 1.3, 5.201], [3.056, 8.029, 13.767], [5.314, 8.679, 8.408], [4.929, 1.329, 6.054], [1.453, 6.961, 11.996], [7.298, 3.869, 10.436], [2.146, 3.157, 12.875], [9.841, 3.925, 6.928], [5.647, 3.556, 10.413], [6.259, 6.455, 16.68], [1.097, 3.137, 11.588], [1.359, 10.039, 5.447], [8.41, 9.022, 7.395], [3.289, 8.158, 5.628], [5.456, 6.79, 6.424], [10.147, 5.715, 10.554], [3.045, 9.826, 7.64], [9.927, 9.384, 6.966], [4.495, 6.625, 10.017], [8.284, 3.799, 7.389], [3.141, 2.437, 10.106], [1.505, 4.065, 13.998], [10.483, 0.13, 6.092], [1.818, 8.274, 12.845], [7.74, 1.018, 5.975], [6.879, 6.454, 7.118], [4.402, 2.863, 6.134], [0.426, 1.409, 6.962], [0.976, 0.829, 10.421], [3.821, 6.833, 6.407], [3.861, 0.31, 5.364], [9.535, 1.408, 13.565], [3.878, 3.062, 17.54], [8.003, 7.577, 6.79], [0.567, 2.962, 7.354], [3.082, 6.84, 7.885], [1.482, 2.4, 10.194], [7.867, 2.301, 6.962], [8.279, 9.181, 8.987], [9.19, 0.723, 5.221], [6.716, 6.516, 8.738], [3.444, 5.372, 5.78], [4.472, 10.071, 8.414], [1.948, 3.514, 6.779], [5.748, 7.787, 15.878], [3.958, 10.304, 9.896], [2.856, 9.693, 6.01], [8.845, 7.78, 11.212], [7.534, 5.371, 11.054], [3.454, 5.804, 9.068], [6.43, 8.4, 10.701], [5.72, 9.815, 18.786], [8.104, 3.951, 8.981], [0.556, 2.949, 8.972], [3.469, 4.04, 6.73], [8.31, 10.319, 11.379], [7.447, 10.14, 6.757], [10.306, 6.644, 15.271], [0.947, 6.57, 16.431], [0.421, 8.995, 13.375], [1.028, 6.554, 10.478], [2.426, 6.602, 15.892], [3.98, 4.497, 8.235], [5.157, 0.792, 7.588], [2.133, 5.483, 9.915], [7.98, 2.805, 11.397], [4.432, 2.742, 11.154], [7.414, 4.981, 6.693], [7.968, 8.984, 10.586], [5.11, 1.441, 11.931], [7.703, 6.074, 19.509], [9.318, 8.008, 19.66], [7.479, 1.93, 19.261], [6.908, 9.672, 17.66], [2.342, 9.587, 11.956], [7.626, 4.229, 18.414], [8.889, 1.855, 17.576], [7.468, 6.95, 17.708], [0.574, 7.684, 17.573], [9.37, 2.873, 19.806], [2.339, 9.956, 23.466], [9.15, 6.054, 13.051], [2.336, 3.272, 21.941], [0.648, 6.844, 19.447], [5.836, 8.521, 21.946], [9.046, 9.354, 18.132], [4.087, 7.118, 21.46], [5.766, 3.043, 19.892], [9.338, 9.953, 23.471], [7.586, 9.64, 21.654], [2.336, 1.896, 23.413], [0.788, 2.734, 18.007], [9.746, 5.42, 19.25], [4.089, 0.607, 23.038], [2.371, 9.593, 18.166], [0.278, 1.313, 19.375], [2.337, 7.147, 23.416], [0.587, 9.64, 21.65], [0.59, 7.119, 21.459], [7.434, 8.786, 13.871], [0.587, 4.39, 21.648], [5.837, 3.273, 21.941], [7.588, 0.606, 23.039], [2.335, 4.705, 23.467], [7.585, 7.12, 21.46], [9.289, 3.569, 15.719], [4.086, 1.869, 21.457], [7.587, 5.856, 23.039], [0.589, 1.868, 21.455], [9.337, 3.272, 21.94], [0.355, 10.208, 18.089], [5.838, 4.701, 23.47], [5.6, 8.46, 19.681], [4.087, 5.856, 23.041], [7.588, 1.868, 21.456], [6.682, 9.673, 15.425], [0.588, 5.856, 23.038], [9.338, 7.143, 23.413], [4.264, 1.799, 19.266], [4.087, 4.39, 21.652], [5.842, 5.814, 19.912], [9.337, 8.522, 21.945], [2.294, 0.757, 19.354], [4.09, 9.643, 21.649], [9.337, 1.892, 23.409], [6.178, 1.866, 17.67], [2.338, 8.523, 21.943], [3.642, 8.221, 15.696], [0.588, 0.607, 23.037], [3.731, 8.042, 17.758], [4.246, 6.834, 19.307], [4.332, 10.432, 18.178], [5.836, 9.95, 23.475], [2.189, 8.314, 19.824], [9.338, 4.703, 23.468], [2.634, 3.207, 19.849], [9.547, 3.857, 17.794], [7.043, 1.059, 14.629], [2.311, 4.032, 18.135], [5.838, 1.89, 23.408], [7.588, 4.39, 21.651], [5.834, 7.142, 23.416], [8.87, 10.757, 19.523], [4.985, 5.824, 17.534], [5.877, 3.797, 17.143], [0.711, 5.081, 17.077], [6.676, 5.188, 15.777], [8.925, 1.448, 15.568], [8.87, 9.638, 15.992], [6.022, 0.498, 19.843], [3.638, 3.577, 12.337], [2.036, 9.602, 9.838], [4.792, 9.897, 14.687], [2.416, 5.799, 19.138], [3.877, 0.189, 13.089], [9.252, 8.11, 14.275], [0.456, 0.49, 12.505], [2.231, 1.529, 13.256], [2.396, 9.62, 16.164], [10.106, 4.727, 14.297], [0.999, 7.909, 9.6], [7.531, 1.267, 12.615]]}, "run_times": ["melt and quench of 2 cells with the learned potential PET-MAD, 64 runs (164 atoms): 2,241 to 4,167 s each on 4 vCPUs (AMD EPYC, Intel Xeon).", "r²SCAN relaxation, 127 runs (164 atoms): 98 to 1,196 s each on 16 vCPUs (AMD EPYC, Intel Xeon).", "HSE06 single point, 4 runs (164 atoms): 420 to 508 s each on 16 vCPUs (AMD EPYC)."]}